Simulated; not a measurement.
{"step": "N2H4* → NH2NH* + H*", "covered_by": "(Cp)*, 4 in the cell, or 2.3 a nm²", "abbreviations": {"Cp": "cyclopentadienyl, C5H5"}, "face": "Mo(110)", "about": "Part of a network of reactions for the thermal atomic layer deposition of Mo on itself. The slab was cut from the crystal at rev-vdW-DF2's lattice (a = 3.149 Å), and is 6.7 Å thick, with its lowest 50% of atoms held. In rev-vdW-DF2's tests of this slab with Cl, CO and an adatom, a finer k-mesh than the energies' moved an energy of adsorption by up to 0.03 eV (1.5%), a wider cell (where the site was the same) by 0.02 eV (0.8%), and more held layers by 0.02 eV (0.9%), where the percentages are of those energies' mean size. ", "method": "Plane-wave PAW DFT in our DFT code. rev-vdW-DF2 made the structures and vibrations, from starts that learned potentials proposed, and r²SCAN+rVV10, optB88-vdW and RPBE are single points on those structures. optB88-vdW is close kin to rev-vdW-DF2, so their agreement shows little. RPBE has no dispersion, so it binds large fragments too weakly, to the slab and to each other. A star marks what is adsorbed. Energies are electronic, with no zero-point energy unless they say so. PET-MAD ran with D3 dispersion. The slab is Mo100, with its lowest 50 atoms held, in a cell of 1.75 nm² by 22.5 Å, with a dipole correction. Its k-mesh is 2×2 shifted for structures and 3×3 for energies, which are extrapolated from a Gaussian smearing of 0.2 eV. Each energy had a search for lower electronic states. rev-vdW-DF2's also tested for a magnet, and the other methods have spin only where it found one. In a bond or a structure the slab's atoms are marked (s) and the layer's (l), and z is from the slab's highest atom under the layer alone. Atoms count as bonded within 1.22 times the sum of their covalent radii plus 0.1 Å, and hollows of different stacking aren't told apart. Wavenumbers are with the slab held still, so by the reduced mass the stretch of a bond to one of its atoms is too low, by up to about half where that atom is much the lighter. The layer is held still too, so the stretch of a heavy atom's bond to one of its light atoms can be several times too low. The layer's copies are spectators, and whatever the equation names is added to them. Every structure has that same count, which stay whole on the slab but are arranged anew, and its energy is taken against the layer alone, as its own search arranged it, which needn't be the lowest way. What is added can squeeze the spectators into the rest of a small cell, which can cost more than on a wide face at this coverage. Only a metal atom that is added, bare or in a complex, may bond to spectators, and not if one of its ligands is their like. Any other bond to one counts as another species, and so as another step. Whether such a layer would form, or last at a process's temperature, isn't tested here. Each reactant and product is at its lowest found, in a cell of its own with the whole layer.", "the_layer_alone_in_rev-vdW-DF2": {"copies_by_their_bonds": {"C to 1 Mo; C to 2 Mo (×4)": 4}}, "search": "The learned potential PET-MAD began 18 scans and 40 guesses with the bonds half made, tried tops in 64 further arrangements of the spectators, and refined the lowest. DFT tried 3 of its lowest paths, and a lower one may exist. Moves between sites, of the spectators too, are taken to be faster than the step.", "known_errors": ["Against 15 barriers of small molecules on Ru, Rh, Ir and NiAl, derived from measurements (three are those of functionals that match molecular beams, one of them RPBE), the mean absolute error was 0.41 eV (46% of the mean size) in rev-vdW-DF2, 0.50 (55%) in r²SCAN+rVV10, 0.35 (39%) in optB88-vdW and 0.16 (18%) in RPBE. On average rev-vdW-DF2 put the 7 from the gas 0.56 eV (77%) too low, the 5 splittings on the surface 0.29 eV (31%) too low and the 3 recombinations 0.28 eV (22%) too high. In rev-vdW-DF2, 29 differences between them of over 0.2 eV (0.87 on average) were 58% off, and 86% had the right sign. So rev-vdW-DF2 missed our pass mark (0.2 eV and 25%, with differences under 50% off and 85% right in sign). RPBE met it. Trends between faces are barely tested. No measured case had a halogen, a precursor or a large ligand, or was on Mo or a silicide.", "That check is of clean faces. Among spectators only two values were checked, water's binding among O on Ru and CO's barrier to burning among O on Rh (with 0.44 of a layer, against the measured 0.5), and the mean absolute error was 0.18 eV (20% of the mean size) in rev-vdW-DF2, 0.33 (37%) in r²SCAN+rVV10, 0.18 (21%) in optB88-vdW and 0.27 (30%) in RPBE. These are too few for a pass.", "A lower arrangement may exist. A fragment that is no step's reactant has seldom had such a start.", "Of 161 random states and tops on covered faces, a search twice as long from another seed found one lower by over 0.1 eV for 29 (18%), by 1.12 eV at most, and only a higher one for 25. It found one for 1 of the 2 that had none.", "In 14 random cases with no spin in the narrower cells, VASP's r²SCAN+rVV10 gave the saddles' heights over their two ends within 0.008 eV of this program's on average (1.0% of their mean size), and 0.04 eV at worst."], "outcome": "The top is a saddle that was converged on DFT's forces, with a negative curvature along its mode. DFT relaxations from its two sides gave the structures before and after it. Those could stop at 0.05 eV/Å, so either may be a shelf and no true minimum.", "top_above_the_reactants_eV": {"covered": {"rev-vdW-DF2": 0.57, "r²SCAN+rVV10": 0.59, "optB88-vdW": 0.62, "RPBE": 0.73, "range": "0.16 eV, 25% of their mean size (0.05 eV without RPBE)"}, "clean": {"rev-vdW-DF2": 0.58, "r²SCAN+rVV10": 0.59, "optB88-vdW": 0.63, "RPBE": 0.69}}, "top_above_the_free_molecule_eV": {"covered": {"rev-vdW-DF2": -0.7, "r²SCAN+rVV10": -0.77, "optB88-vdW": -0.65, "RPBE": 0.58, "range": "1.35 eV, 200% of their mean size (0.12 eV without RPBE)", "signs": "differ, but only by RPBE's"}, "clean": {"rev-vdW-DF2": -1.15, "r²SCAN+rVV10": -1.29, "optB88-vdW": -1.09, "RPBE": -0.22}}, "top_above_the_products_eV": {"covered": {"rev-vdW-DF2": 2.01, "r²SCAN+rVV10": 2.17, "optB88-vdW": 2.05, "RPBE": 2.01, "range": "0.16 eV, 8% of their mean size (0.16 eV without RPBE)"}, "clean": {"rev-vdW-DF2": 1.83, "r²SCAN+rVV10": 1.93, "optB88-vdW": 1.87, "RPBE": 1.81}}, "reaction_energy_eV": {"covered": {"rev-vdW-DF2": -1.44, "r²SCAN+rVV10": -1.58, "optB88-vdW": -1.43, "RPBE": -1.27, "range": "0.31 eV, 22% of their mean size (0.15 eV without RPBE)", "signs": "agree"}, "clean": {"rev-vdW-DF2": -1.25, "r²SCAN+rVV10": -1.34, "optB88-vdW": -1.24, "RPBE": -1.12}}, "rise_of_the_top_from_the_clean_face_eV": {"rev-vdW-DF2": 0.45, "r²SCAN+rVV10": 0.51, "optB88-vdW": 0.44, "RPBE": 0.79, "range": "0.35 eV, 64% of their mean size (0.07 eV without RPBE)", "signs": "agree"}, "rates": {"about": "By transition-state theory, at kT/h over the highest in free energy of the top and the two sides, with no tunnelling, diffusion or count of equivalent paths. Where two fragments meet, a constant is per site, and is to be multiplied by both coverages. The adsorbate's atoms vibrate harmonically on a rigid slab, with imaginary modes and those under 50 cm⁻¹ raised to that, which understates the entropy of what is loosely bound. They leave out the layer's own vibrations and the entropy of its arrangements.", "°C": [200, 300, 400], "forward": {"rev-vdW-DF2_zero_point_change_to_the_top_eV": -0.16, "rev-vdW-DF2_prefactor_over_the_top_at_300_°C_per_s": "3.7e+12", "log10_rate_constant_per_s": {"rev-vdW-DF2": [8.2, 9.0, 9.5], "r²SCAN+rVV10": [8.0, 8.8, 9.4], "optB88-vdW": [7.6, 8.5, 9.2], "RPBE": [6.4, 7.5, 8.3], "range": [1.8, 1.5, 1.2], "range_without_RPBE": [0.6, 0.5, 0.3]}}, "backward": {"rev-vdW-DF2_zero_point_change_to_the_top_eV": -0.02, "rev-vdW-DF2_prefactor_over_the_top_at_300_°C_per_s": "1.4e+13", "log10_rate_constant_per_s": {"rev-vdW-DF2": [-8.1, -4.3, -1.7], "r²SCAN+rVV10": [-9.8, -5.7, -2.9], "optB88-vdW": [-8.5, -4.7, -2.0], "RPBE": [-8.1, -4.3, -1.7], "range": [1.7, 1.4, 1.2], "range_without_RPBE": [1.7, 1.4, 1.2]}}, "from_the_gas": {"about": "Of an ideal gas that is trapped at every collision, and then either leaves or takes this step, on 15 sites a nm². It assumes a free way to where the path begins, which may be a ready hole in the layer, so the real chance may be orders of magnitude lower.", "collisions_per_site_and_s_at_10_Pa": [14000.0, 13000.0, 12000.0], "log10_chance_per_collision_if_the_way_in_is_free": {"rev-vdW-DF2": [0.0, 0.0, 0.0], "r²SCAN+rVV10": [0.0, 0.0, 0.0], "optB88-vdW": [0.0, 0.0, 0.0], "RPBE": [-9.6, -8.6, -7.9], "range": [9.6, 8.6, 7.9], "range_without_RPBE": [0.0, 0.0, 0.0]}}}, "in_rev-vdW-DF2": {"apart": {"N2H4*": "N to 1 Mo (×2)", "H*": "H to 3 Mo", "NH2NH*": "N to 2 Mo; N to 1 Mo"}, "along_the_path": {"before": {"eV_against_the_top_on_the_structures_mesh": -0.28, "parting_N1–H3_Å": 1.04, "bonded": "N to 1 Mo (×2)"}, "top": {"eV_against_the_top_on_the_structures_mesh": 0.0, "parting_N1–H3_Å": 1.27, "bonded": "N to 2 Mo; H to 1 Mo; N to 1 Mo"}, "after": {"eV_against_the_top_on_the_structures_mesh": -1.93, "parting_N1–H3_Å": 2.83, "bonded": "N to 2 Mo; H to 3 Mo; N to 1 Mo"}}, "at_the_top": {"bonds_to_the_slab_Å": {"N1–Mo(s)": [2.26, 2.41], "H3–Mo(s)": [1.92], "N4–Mo(s)": [2.32]}, "own_bonds_Å": {"N1–H2": 1.04, "N1–H3": 1.27, "N1–N4": 1.47, "N4–H5": 1.04, "N4–H6": 1.03}, "bader_charge_e": -0.31, "bader_charges_e": {"N1": -0.72, "H2": 0.34, "H3": 0.08, "N4": -0.72, "H5": 0.35, "H6": 0.36}, "work_function_eV": {"the_layer_alone": 3.47, "with_it": 3.25}, "wavenumbers_cm-1": "1047i 139 202 267 315 440 499 801 873 1014 1054 1219 1282 1517 1549 3158 3177 3353", "to_the_nearest_spectators_Å": ["H5–H(l) 2.09", "H2–H(l) 2.11", "H3–H(l) 3.00"], "structure_Å": "N1 0.00 0.00 1.84; H2 -0.02 0.53 2.73; H3 1.24 -0.21 1.67; N4 -0.32 -1.41 2.09; H5 0.44 -1.85 2.65; H6 -1.20 -1.44 2.62; Mo(s) -1.42 0.65 0.21; Mo(s) 1.32 0.46 -0.12; Mo(s) -0.44 -2.06 -0.13; H(l) 1.07 -3.85 2.69; H(l) -1.46 2.07 2.70; H(l) 2.58 2.29 2.67"}}, "notes": ["Some of the clean face's values are from a cell of another width."], "doubts": ["The barrier to getting through the layer from the gas has no estimate here, and may be what limits this step."], "run_times": ["a search for a fragment's layers with the learned potential PET-MAD (190 atoms): 2,971 s on 16 vCPUs (AMD EPYC).", "anneals by molecular dynamics, and relaxations with a learned potential, and not DFT (140 atoms): 164 s on one shared H100.", "relaxations with a learned potential, and not DFT (140 atoms): 1 s on one shared H100.", "rev-vdW-DF2 relaxation of a slab in our DFT code, 4 runs (140 atoms): 162 to 389 s each on 16 vCPUs (AMD EPYC).", "rev-vdW-DF2 single point on a slab in our DFT code, with a search for lower electronic states, 4 runs (140 to 146 atoms): 57 to 584 s each on 16 vCPUs (AMD EPYC).", "a search for a fragment's poses with the learned potential PET-MAD (106 atoms): 119 s on 16 vCPUs (AMD EPYC).", "a search for a step's saddles with the learned potential PET-MAD, 2 runs (106 to 146 atoms): 512 to 2,557 s each on 16 vCPUs (AMD EPYC, Intel Xeon).", "a search for a fragment's poses among spectators with the learned potential PET-MAD (146 atoms): 560 s on 16 vCPUs (AMD EPYC).", "rev-vdW-DF2 search for a saddle and its ends in our DFT code, with the learned potential PET-MAD choosing the steps (146 atoms): 1,747 s on 16 vCPUs (AMD EPYC).", "r²SCAN+rVV10 single point on a slab in our DFT code, with a search for lower electronic states, 2 runs (140 to 146 atoms): 313 to 674 s each on 16 vCPUs (AMD EPYC, Intel Xeon).", "optB88-vdW single point on a slab in our DFT code, with a search for lower electronic states, 2 runs (140 to 146 atoms): 139 to 153 s each on 16 vCPUs (AMD EPYC).", "RPBE single point on a slab in our DFT code, with a search for lower electronic states, 2 runs (140 to 146 atoms): 93 to 289 s each on 16 vCPUs (AMD EPYC, Intel Xeon).", "rev-vdW-DF2 force constants of an adsorbate by finite differences in our DFT code (146 atoms): 4,240 s on 16 vCPUs (Intel Xeon)."]}